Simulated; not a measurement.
{"material": "amorphous Sb₃₂Ga₂₈Te₄₀", "family": "selector and phase-change alloys", "design": {"base": "Sb", "second": "Te", "second_percent": 40, "third": "Ga", "third_percent": 28, "fourth": null, "fourth_percent": 0}, "nominal_atomic_percent": {"Ga": 28.0, "Sb": 32.0, "Te": 40.0}, "method": "One cell of this glass, which learned potentials quenched from the melt and DFT then relaxed. One cell's values scatter about the glass's. The melts were cooled under a load, which was chosen to bring six trial glasses near their measured densities. So fast a quench leaves more disorder than a real glass has, and the composition may really crystallise or unmix. VASP then calculated the cells in r²SCAN+rVV10 at one k-point, without spin. A cell counts as relaxed if no force is over 0.15 eV/Å. A learned potential proposes how the ions follow a strain or a field, and directions in which it slides are pinned. That can leave one cell's modulus a fifth too high. The moduli are Voigt's averages, an upper bound. Neighbours are counted within 0.4 Å of the sum of their covalent radii but not across four-membered rings, and their means are over the atoms. The mean bond length averages each kind of bond's median. The formation energy is from the elements' crystals and molecules, whose runs had their own cutoff and k-meshes, with no correction. The electrons' responses are plain r²SCAN's. The spectrum is of independent electrons on a finer mesh, with the empty bands raised by HSE06's shift. Tauc's line is fitted where α is 100,000 to 400,000 per cm. The index is at 1550 nm, from that spectrum alone. The index leaves out the defects' absorption, below the Tauc gap or under 0.25 eV in r²SCAN. A nearly gapless cell's index can be a fifth from the others'.", "check_against_measurements": {"summary": "Against measurements on chalcogenide films and glasses, this method's mean error, and its root-mean-square error in a change, were: density 3% low and 4% (32 cases, and 1 with no value); Young's modulus 14% low and 20% (32 cases); index 7% high and 11% (18 cases); dielectric constant κ 4% high and 24% (8 cases, and 2 with no value); Tauc gap 22% low and 29% (27 cases). Over amorphous materials of all sorts, they were 1% high and 2% for 50 bond lengths, and 1% high and 13% for 53 coordination numbers. Between like materials the Tauc gap did no better than predicting no change. There were too few cases to judge dielectric constant κ. No formation energy or thermal conductivity was compared.", "properties": {"density": {"bar": "met", "least_change_taken_as_resolved": "10%"}, "Young's modulus": {"bar": "missed, with an error in a change of 20%, against a bar of 13% and 44% for predicting no change", "least_change_taken_as_resolved": "22%"}, "refractive index": {"bar": "missed, with an error in a change of 11%, against a bar of 3.5% and 22% for predicting no change", "least_change_taken_as_resolved": "13%"}, "mean bond length": {"bar": "missed, with an error in a change of 2.7% among films, against a bar of 2% and 22% for predicting no change", "least_change_taken_as_resolved": "4%"}, "mean coordination number": {"bar": "missed, with an error in a change of 13% (15% among films), against a bar of 10% and 69% for predicting no change", "least_change_taken_as_resolved": "17%"}}, "failed": {"Tauc gap, between like materials": "an error in a change of 29%, against a bar of 9% and 24% for predicting no change"}}, "atoms_in_the_cell": {"Ga": 28, "Sb": 32, "Te": 40}, "density_g_per_cm3": 5.55, "youngs_modulus_gpa": 28.37, "mean_coordination": 3.24, "mean_bond_length_angstrom": 2.744, "formation_energy_ev_per_atom": -0.129, "static_dielectric_constant": 29.011, "refractive_index": 4.393, "tauc_gap_ev": 0.711, "bulk_modulus_gpa": 22.604, "shear_modulus_gpa": 10.989, "electronic_dielectric_constant": 15.987, "hse06_gap_between_levels_at_gamma_ev": 0.666, "failures": [], "structure_from_the_learned_potential": {"cubic_cell_side_angstrom": 14.801, "positions_angstrom": {"Ga": [[12.626, 7.726, 0.304], [11.894, 3.078, 0.506], [12.994, 8.809, 11.051], [2.099, 11.991, 3.472], [5.03, 12.46, 14.435], [8.437, 13.018, 2.023], [1.999, 7.231, 7.35], [13.987, 12.128, 11.561], [11.558, 13.811, 8.357], [14.605, 0.128, 5.054], [0.081, 0.483, 13.805], [11.499, 5.632, 8.617], [9.672, 11.549, 10.935], [11.082, 2.419, 6.271], [4.83, 1.263, 9.458], [3.228, 3.178, 0.174], [10.728, 5.883, 12.558], [1.194, 8.929, 0.735], [2.051, 2.082, 7.572], [5.373, 10.202, 2.218], [12.561, 12.328, 3.844], [6.844, 14.207, 11.146], [3.898, 8.307, 10.251], [5.638, 5.292, 2.276], [9.079, 6.053, 1.413], [9.282, 8.132, 9.476], [2.43, 12.811, 10.553], [0.124, 3.553, 7.197]], "Sb": [[1.635, 7.14, 2.642], [1.692, 6.834, 9.917], [3.394, 4.675, 10.724], [13.645, 10.149, 0.699], [6.891, 13.36, 4.152], [8.121, 14.484, 6.619], [6.398, 6.306, 7.228], [4.312, 8.029, 6.291], [6.924, 2.285, 6.05], [4.914, 9.873, 8.358], [7.967, 8.706, 7.252], [13.482, 9.818, 3.542], [5.588, 1.192, 3.737], [11.58, 0.583, 1.375], [8.006, 7.836, 3.104], [0.606, 9.538, 7.08], [4.001, 9.329, 12.702], [3.824, 12.658, 5.39], [10.617, 11.527, 2.246], [3.232, 5.515, 13.514], [1.604, 7.89, 13.129], [1.36, 9.518, 4.292], [12.828, 7.31, 4.825], [12.36, 1.909, 11.215], [2.604, 11.504, 7.795], [13.557, 6.101, 2.282], [8.147, 2.407, 2.688], [5.665, 7.128, 13.494], [9.982, 8.217, 5.115], [3.886, 1.204, 13.251], [14.343, 4.097, 0.006], [5.842, 10.659, 4.76]], "Te": [[0.929, 1.855, 1.146], [14.787, 13.52, 2.742], [13.676, 14.15, 9.888], [0.486, 10.027, 10.581], [7.178, 11.128, 0.446], [10.012, 11.759, 8.382], [4.77, 7.66, 1.492], [9.761, 11.012, 4.853], [11.888, 8.291, 8.712], [3.058, 11.134, 1.1], [2.324, 0.773, 9.921], [2.29, 0.699, 5.402], [10.314, 1.328, 8.539], [1.107, 12.974, 13.185], [10.859, 4.472, 2.506], [9.998, 7.679, 14.368], [10.416, 3.345, 13.134], [13.281, 6.63, 12.603], [10.489, 4.99, 6.312], [5.731, 6.262, 10.374], [8.79, 0.504, 0.618], [3.638, 3.757, 2.697], [9.22, 13.885, 11.996], [0.164, 2.643, 12.256], [5.073, 0.043, 0.662], [0.822, 5.585, 5.708], [6.168, 1.991, 11.685], [13.471, 2.502, 5.163], [9.413, 5.579, 10.291], [13.176, 13.101, 6.293], [5.986, 13.84, 8.634], [5.016, 12.464, 11.823], [7.192, 5.465, 4.398], [7.221, 4.396, 0.384], [12.338, 14.624, 13.565], [11.833, 10.813, 12.383], [13.514, 4.195, 9.382], [4.606, 3.153, 7.661], [8.128, 9.505, 11.363], [9.957, 0.825, 4.479]]}}, "structure_relaxed_by_dft": {"cubic_cell_side_angstrom": 14.854, "positions_angstrom": {"Ga": [[12.707, 7.724, 0.287], [11.93, 3.155, 0.5], [13.059, 8.836, 11.117], [2.097, 12.082, 3.476], [5.047, 12.569, 14.495], [8.459, 13.088, 2.036], [2.019, 7.283, 7.301], [14.019, 12.169, 11.658], [11.602, 13.852, 8.385], [14.636, 0.1, 5.13], [0.091, 0.466, 13.942], [11.556, 5.581, 8.685], [9.663, 11.54, 10.954], [11.104, 2.418, 6.297], [4.853, 1.235, 9.505], [3.237, 3.26, 0.241], [10.81, 5.903, 12.547], [1.256, 9.003, 0.745], [2.079, 2.064, 7.636], [5.371, 10.219, 2.21], [12.622, 12.367, 3.787], [6.865, 14.242, 11.26], [3.91, 8.377, 10.22], [5.64, 5.318, 2.279], [9.131, 6.083, 1.368], [9.319, 8.107, 9.456], [2.374, 12.809, 10.582], [0.158, 3.566, 7.25]], "Sb": [[1.608, 7.274, 2.735], [1.713, 6.871, 9.876], [3.448, 4.714, 10.719], [13.711, 10.165, 0.734], [6.845, 13.41, 4.11], [8.144, 14.466, 6.59], [6.412, 6.335, 7.181], [4.343, 8.079, 6.183], [7.028, 2.274, 6.137], [4.939, 9.904, 8.294], [8.024, 8.75, 7.226], [13.447, 9.82, 3.565], [5.677, 1.252, 3.776], [11.618, 0.646, 1.375], [8.049, 7.88, 3.051], [0.619, 9.608, 7.107], [4.008, 9.364, 12.699], [3.841, 12.705, 5.39], [10.648, 11.596, 2.185], [3.202, 5.561, 13.522], [1.587, 7.961, 13.18], [1.266, 9.656, 4.34], [12.894, 7.252, 4.914], [12.421, 1.848, 11.285], [2.638, 11.561, 7.766], [13.679, 6.133, 2.326], [8.176, 2.484, 2.695], [5.65, 7.147, 13.539], [10.041, 8.256, 5.091], [3.818, 1.27, 13.337], [14.438, 4.079, 0.06], [5.817, 10.638, 4.783]], "Te": [[0.961, 1.828, 1.219], [14.848, 13.63, 2.779], [13.737, 14.172, 9.911], [0.495, 10.084, 10.671], [7.159, 11.194, 0.452], [10.064, 11.784, 8.413], [4.789, 7.688, 1.44], [9.857, 11.051, 4.836], [11.953, 8.258, 8.781], [3.075, 11.187, 1.106], [2.34, 0.798, 9.996], [2.264, 0.661, 5.462], [10.331, 1.325, 8.568], [1.103, 13.012, 13.289], [10.89, 4.523, 2.502], [10.074, 7.697, 14.366], [10.485, 3.365, 13.167], [13.368, 6.634, 12.637], [10.54, 4.998, 6.347], [5.762, 6.341, 10.307], [8.818, 0.554, 0.648], [3.59, 3.862, 2.764], [9.213, 13.794, 12.156], [0.167, 2.611, 12.363], [5.049, 0.087, 0.689], [0.832, 5.565, 5.692], [6.136, 1.97, 11.769], [13.507, 2.489, 5.236], [9.434, 5.554, 10.311], [13.168, 13.096, 6.291], [6.077, 13.89, 8.713], [5.021, 12.509, 11.9], [7.232, 5.528, 4.368], [7.236, 4.417, 0.381], [12.396, 14.641, 13.659], [11.833, 10.829, 12.425], [13.609, 4.172, 9.44], [4.665, 3.122, 7.682], [8.128, 9.48, 11.326], [9.955, 0.82, 4.502]]}}, "run_times": ["melt and quench on a learned NEP in LAMMPS, and an anneal on PET-MAD-S 1.6, 6 runs (100 atoms): 955 to 1,121 s each on 4 vCPUs (AMD EPYC).", "r²SCAN+rVV10 relaxation in VASP, 6 runs (100 atoms): 695 to 1,525 s each on 16 vCPUs (AMD EPYC).", "r²SCAN response to a field in VASP, 4 runs (100 atoms): 1,858 to 3,526 s each on 16 vCPUs (AMD EPYC, Intel Xeon).", "r²SCAN+rVV10 force constants in VASP, 4 runs (100 atoms): 500 to 783 s each on 16 vCPUs (AMD EPYC, Intel Xeon).", "r²SCAN+rVV10 elastic constants in VASP, 6 runs (100 atoms): 736 to 1,476 s each on 16 vCPUs (AMD EPYC, Intel Xeon).", "HSE06 levels in VASP, 4 runs (100 atoms): 152 to 283 s each on 16 vCPUs (AMD EPYC).", "r²SCAN optical spectrum in VASP, 4 runs (100 atoms): 439 to 689 s each on 16 vCPUs (AMD EPYC, Intel Xeon)."]}